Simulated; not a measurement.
{"formula": "Cs2LiAlBr6", "space_group": "Fm-3m", "property": "band gap", "method": {"name": "HSE06, without phonons or spin–orbit coupling, but for the values that name the coupling", "program": "dft", "known_error": "In our tests on 150 semiconductors to which it gave 1 to 4 eV, HSE06 missed the measured gap by 0.3 eV on average, and was up to about 1 eV too narrow in ionic ones."}, "notes": ["The change that spin–orbit coupling makes to the gap is from HSE06 made self-consistent with it.", "In our tests on 16 gaps under 4 eV, HSE06 with the coupling was 0.2 eV narrower than measured on average, and it can be 1 eV narrower in an ionic crystal."], "values": {"band_gap_eV": 3.6, "gap_type": "direct", "valence_top_at": "Γ", "conduction_bottom_at": "Γ", "least_direct_gap_eV": 3.6, "band_gap_with_spin_orbit_eV": 3.48, "least_direct_gap_with_spin_orbit_eV": 3.48}, "structure": {"cell": {"a": 10.577}, "sites": [["Cs", "8c", 0.25, 0.25, 0.25], ["Li", "4a", 0, 0, 0], ["Al", "4b", 0.5, 0.5, 0.5], ["Br", "24e", 0.2618, 0, 0]], "relaxed_in": "r²SCAN+rVV10", "starting_structure": "a calculated one from the Alexandria database"}, "ground_state": {"method": "r²SCAN+rVV10", "program": "dft", "energy_above_hull_meV_per_atom": 31, "band_gap_eV": 3.08, "magnetic_order": "none"}, "run_times": {"this_property": ["HSE06 single point with band energies (10 atoms, 16 k-points, bands at 2 k-points): 10 s on 16 vCPUs (Intel Xeon).", "r²SCAN+SOC single point with band energies (10 atoms, 3×3×3 k-mesh, with a search for the band edges over many further k-points): 5 s on 16 vCPUs (Intel Xeon).", "HSE06+SOC single point (10 atoms, 16 k-points): 17 s on 16 vCPUs (Intel Xeon).", "r²SCAN single point, 2 runs (10 atoms): 5 s (3×3×3 k-mesh) and 5 s (5×5×5 k-mesh) on 4 vCPUs (Intel Xeon).", "r²SCAN single point with band energies, 2 runs (10 atoms, 3×3×3 k-mesh): 3 s (bands at 2 k-points) and 6 s (bands at 20 k-points) on 4 vCPUs (Intel Xeon).", "Together these used 9.8 vCPU-minutes."]}}